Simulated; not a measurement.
{"formula": "TaF5", "space_group": "Pnma", "property": "band gap", "method": {"name": "HSE06, without phonons or spin–orbit coupling, but for the values that name the coupling", "program": "dft", "known_error": "We have no test on such crystals, and in our tests on other compounds of early transition metals HSE06 was usually wider than the measured gap, mostly an edge of absorption, by 0.4 to 1.0 eV."}, "notes": ["The change that spin–orbit coupling makes to the gap is from HSE06 made self-consistent with it."], "caution": "The crystal's structure or ground state is in some doubt; see the notes after the results.", "values": {"band_gap_eV": 8.05, "gap_type": "direct", "valence_top_at": "Γ", "conduction_bottom_at": "Γ", "least_direct_gap_eV": 8.05, "band_gap_with_spin_orbit_eV": 8.01, "least_direct_gap_with_spin_orbit_eV": 8.01}, "structure": {"cell": {"a": 5.331, "b": 8.671, "c": 8.018}, "sites": [["Ta", "4c", 0.2348, 0.25, 0.06], ["F", "4c", 0.0502, 0.25, 0.5305], ["F", "4c", 0.0564, 0.25, 0.8659], ["F", "4c", 0.425, 0.25, 0.2898], ["F", "8d", 0.2244, 0.0383, 0.1026]], "relaxed_in": "r²SCAN+rVV10", "starting_structure": "a guess, made by putting other elements into another crystal's structure, and relaxing or resizing it with learned potentials"}, "ground_state": {"method": "r²SCAN+rVV10", "program": "dft", "energy_above_hull_meV_per_atom": 28, "band_gap_eV": 6.54, "band_gap_with_spin_orbit_eV": 6.49, "magnetic_order": "none"}, "notes_on_the_results": {"notes": ["The remaining notes are on the crystal's structure and ground state.", "The crystal lies 28 meV per atom above another structure of this formula, a measured one (COD 1528377) in space group C2/m."]}, "run_times": {"this_property": ["HSE06 single point, 2 runs (24 atoms): 12 s (12 k-points) and 16 s (16 k-points) on 16 vCPUs (AMD EPYC).", "HSE06+SOC single point (24 atoms, 12 k-points): 63 s on 16 vCPUs (AMD EPYC).", "Together these used 24 vCPU-minutes."]}}